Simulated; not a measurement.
{"formula": "Ba6As2NBr3", "space_group": "C2/m", "property": "refractive index and optical absorption", "method": {"name": "r²SCAN+rVV10 by independent particles, moved to HSE06's gap, without excitons, local fields, phonons or spin–orbit coupling", "program": "dft", "known_error": "In our tests on 54 crystals with direct gaps over 1.2 eV, it missed the refractive index measured below the gap by 3% on average, while Abbe numbers were about a quarter too high, and absorption near the edge was often only half the measured."}, "notes": ["The onsets share the error of HSE06's gap. In our tests on 150 semiconductors to which it gave 1 to 4 eV, HSE06 missed the measured gap by 0.3 eV on average, and was up to about 1 eV too narrow in ionic ones.", "Coordinates of k are in the reciprocal axes of the conventional cell.", "The remaining notes are on the crystal's structure and ground state.", "The gap in r²SCAN+rVV10 is typically 20 to 30% too narrow, by our tests."], "caution": "Some of these results are doubtful; see the notes after them.", "values": {"refractive_index_at_long_wavelengths": 2.33, "electronic_permittivity": 5.45, "refractive_index_at_589_nm": 2.72, "refractive_index_at_589_nm_by_polarisation": {"perpendicular to the ab plane": 2.59, "along b": 2.76, "along a": 2.81}, "birefringence_at_long_wavelengths": 0.055, "birefringence_at_589_nm": 0.22, "abbe_number": null, "onset_of_direct_absorption_at_1_per_μm_eV": 1.91, "onset_above_band_gap_eV": 0.13, "onset_of_direct_absorption_at_10_per_μm_eV": 2.53, "direct_absorption_at_589_nm_per_μm": 4.8, "efficiency_of_an_ideal_solar_cell_0.5_μm_thick_by_direct_absorption_percent": 22.9}, "structure": {"cell": {"a": 7.863, "b": 13.63, "c": 8.267, "beta": 108.7}, "sites": [["Ba", "4i", 0.2292, 0, 0.7959], ["Ba", "8j", 0.2198, 0.1505, 0.2066], ["As", "4g", 0, 0.3336, 0], ["N", "2a", 0, 0, 0], ["Br", "2d", 0, 0.5, 0.5], ["Br", "4h", 0, 0.1716, 0.5]], "relaxed_in": "r²SCAN+rVV10", "starting_structure": "a calculated one from the Alexandria database"}, "ground_state": {"method": "r²SCAN+rVV10", "program": "dft", "energy_above_hull_meV_per_atom": 32, "magnetic_order": "none"}, "notes_on_the_results": {"notes": ["Every transition is moved up by 0.44 eV, which makes the least direct gap 1.83 eV, as in HSE06. The band gap in HSE06 is 1.78 eV, and without phonons nothing is absorbed between the two.", "The transition across r²SCAN+rVV10's least direct gap, at the zone-boundary point k = (0, 1, 0), is forbidden or nearly so: its Kane energy 2|p|²/m is under 0.01 eV. The first transition at that point whose mean Kane energy is 1 eV or more lies 1.96 eV higher.", "The polarisations' onsets lie close together: their spread, from where one reaches 1 per μm to where all do, is 0.01 eV.", "Up to 9 eV, the mean ε₂, smoothed by 0.1 eV, has peaks of 3.7 at 3.0 eV, 5.0 at 4.2 eV and 5.5 at 6.6 eV.", "Light of 589 nm lies above the direct gap, so the index there is the real part of a complex one, which we haven't tested and which can change fast with the wavelength. The mean index rises by 0.1060 from 656 to 486 nm, for an Abbe number of 16.2, which doesn't count, since the crystal absorbs at or near those wavelengths.", "Sunlight (AM1.5G) offers 20.1 mA/cm² above the band gap of 1.78 eV, of which a film 500 nm thick on a mirror, with no reflection at its front, absorbs 16.8. With only the radiative loss of a perfect absorber with that gap, a film's efficiency would be 22.9%."]}, "run_times": {"this_property": ["HSE06 single point with band energies (12 atoms, 36 k-points, bands at 6 k-points): 18 s on 32 vCPUs (Intel Xeon).", "r²SCAN+rVV10 single point with independent-particle optics (12 atoms, 36 k-points, 160 bands, k·p interpolation between the k-points): 63 s on 4 vCPUs (Intel Xeon).", "r²SCAN+rVV10 single point with independent-particle optics (12 atoms, 36 k-points, 1 k-point for the optics, 51 empty bands): 55 s on 4 vCPUs (Intel Xeon).", "Together these used 17 vCPU-minutes."]}}